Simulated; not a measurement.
{"property": "XPS core-level shifts at a defect", "host": "Hf₀.₅Zr₀.₅O₂ in hafnia's polar orthorhombic form, with Hf and Zr in alternate (001) planes", "formula": "HfZrO4", "space_group": "Pc", "defect": "Ge on a site of Hf", "symbol": "Ge_Hf(0)", "charge": 0, "series": ["Core-level shifts of the host's atoms around a guest on a site of Hf in Hf₀.₅Zr₀.₅O₂ in hafnia's polar orthorhombic form, with Hf and Zr in alternate (001) planes"], "method": "Every value is calculated by DFT, and not measured, in the plane-wave PAW program VASP 6.6.1. The cell has 144 sites, on a lattice from r²SCAN in our DFT code, with one mean-value k-point, a cutoff of 410 eV, a finer grid for the density than usual and the PAW files Ge_d_GW, Hf_sv_GW, O and Zr_sv. The start is the lowest state of this charge in an earlier search of many sites, shapes and spins, in r²SCAN and HSE06. Its relaxation is in the meta-GGA r²SCAN, as a closed shell. That state's bonds, charges and core levels are used to choose at most three atoms, within 5.5 Å of the defect. On that structure, r²SCAN, the screened hybrid HSE06 and the GGA PBEsol give each one's binding energy as the difference of two total energies (ΔSCF), without and with a whole core hole. Its electron leaves the cell, the valence electrons relax, and the atoms and the other core electrons are held. The hole has no spin, and there is no spin–orbit coupling. Such an energy holds a constant of the PAW file, so only its shift is given, from a reference in the same supercell. Our own code aligns each cell with the perfect one by its far atoms' core levels, and takes out the potential of a charged defect's images, as Kumagai and Oba's point charges (Phys. Rev. B 89, 195205) in the crystal's calculated static permittivity. Bader charges are from critic2, with the smooth valence density summed in the whole density's basins, so they can differ from all-electron ones. The warm-ups start from neutral atoms' density, which in a charged cell draws a harmless warning from VASP's mixer (BRMIX).", "definitions": "A positive shift is to a higher binding energy. It's that between two peaks of one sample, with one Fermi level, in the limit of few defects. A defect that moves the Fermi level also moves all the peaks together, which isn't counted. A charged defect's own potential is counted, with no screening by free carriers or by a nearby defect of the other sign. The initial-state part is from the Kohn–Sham core level in the ground state, and the screening part is the rest, which is negative where the electrons screen the hole better than at the reference. The final state is the one that an SCF with a closed shell reached, and there are no satellites, widths or intensities. Few atoms lie beside a dilute defect, so a shift doesn't show that its peak could be seen. A small v is a vacancy.", "lab_check": "This method missed its lab check, whose mark was a mean miss of 25%. On 36 shifts of a host's atom with one or two known bonds changed, r²SCAN's mean miss was 0.63 eV, or 56% of the measured shifts' mean size (59% in HSE06 and 52% in PBEsol). Of the 34 that were measured at 0.3 eV or more, it gave 33 the right sign and 1 almost no shift, but it gave the smaller shift of Si–H in silicon the wrong sign. All are lines of O, C, Si, Ge or As, so no metal's line was checked, and none was measured at a lone defect in a bulk crystal. They are of the same bond at a surface, at an interface or in a film, where its strain, screening and charge differ. Our shift was too large in 13 of the 14 where our defect was charged (mostly O–H), and too small in 15 of the 22 where it was neutral. On 6 shifts between two forms of a guest, mostly in heavily doped or implanted samples, r²SCAN's mean miss was 2.55 eV (89%), with every sign right. Most of that miss is from two shifts in SiO₂ between forms of opposite charge, which it made about 2.5 times too large.", "known_error": "In our tests in r²SCAN, a cell about twice as large moved 35 shifts at 16 charged defects by a mean 0.02 eV (1.5% of their mean size) and at most 0.08, and 12 shifts at 6 neutral ones by a mean 0.04 eV (6%) and at most 0.15, at a deep defect in silicon. A cutoff of 600 eV with harder PAW files for the light elements moved 20 shifts by a mean 0.01 eV (0.7%). Like atoms' core levels in the perfect cells differ by up to 0.04 eV, and mostly by under 0.01, so a shift of under 0.1 eV means little. Searching 47 defects again, with three times the random moves, found a state that was over 0.1 eV lower at 5 of their 154 stable charges (3%), all in oxides.", "notes": ["Ge's own line isn't given, as this defect is the reference for Ge's other forms in this crystal.", "In our tests on a few gas molecules, this PAW file for Hf, with its frozen core, made Hf 4f shifts from the HfO₂ molecule's line about 0.3 eV (19%) larger than all-electron ΔSCF's in PySCF."], "lines": [{"line": "O 1s", "atom": "O2", "which": "the O whose bonds the defect changes most, or one of several such, which is on or near a site of its own, 1.9 Å from the nearest part of the defect", "neighbours_in_r²SCAN": "1 Ge at 1.86 Å, 1 Hf at 2.22 Å and 1 Zr at 2.26 Å", "Bader_charge_in_r²SCAN_e": -1.32, "against": "the line of O on the same kind of site in the perfect crystal", "shift_eV": {"r²SCAN": 0.28, "HSE06": 0.28, "PBEsol": 0.26}, "shift_from_the_mean_line_of_all_its_sites_eV": {"r²SCAN": 0.06, "HSE06": 0.04, "PBEsol": 0.03}, "agreement_between_methods": "The three methods agree on the sign. They span 0.02 eV, or 7% of their mean size.", "parts_in_r²SCAN_eV": {"initial_state": 0.35, "screening": -0.07}, "alignment_and_images_included_in_r²SCAN_eV": -0.09, "reference_sites_in_r²SCAN": [{"share": 0.25, "neighbours": "2 Hf at 2.12 to 2.24 Å and 2 Zr at 2.15 to 2.26 Å", "Bader_charge_e": -1.34, "shift_from_the_mean_eV": 0.21}, {"share": 0.25, "neighbours": "2 Hf at 2.13 to 2.25 Å and 2 Zr at 2.13 to 2.26 Å", "Bader_charge_e": -1.35, "shift_from_the_mean_eV": 0.23}, {"is_this_atom's": true, "share": 0.25, "neighbours": "2 Hf at 2.04 to 2.13 Å and 1 Zr at 2.17 Å", "Bader_charge_e": -1.33, "shift_from_the_mean_eV": -0.22}, {"share": 0.25, "neighbours": "2 Zr at 2.04 to 2.16 Å and 1 Hf at 2.13 Å", "Bader_charge_e": -1.32, "shift_from_the_mean_eV": -0.22}]}, {"line": "O 1s", "atom": "O8", "which": "of the O at and around the defect, the one with the largest initial-state shift, which is on or near a site of its own, 2.8 Å from the nearest part of the defect", "neighbours_in_r²SCAN": "1 Hf at 2.01 Å and 2 Zr at 2.01 to 2.13 Å", "Bader_charge_in_r²SCAN_e": -1.27, "against": "the line of O on the same kind of site in the perfect crystal", "shift_eV": {"r²SCAN": -0.58, "HSE06": -0.61, "PBEsol": -0.54}, "shift_from_the_mean_line_of_all_its_sites_eV": {"r²SCAN": -0.35, "HSE06": -0.37, "PBEsol": -0.31}, "agreement_between_methods": "The three methods agree on the sign. They span 0.07 eV, or 12% of their mean size.", "parts_in_r²SCAN_eV": {"initial_state": -0.61, "screening": 0.03}, "alignment_and_images_included_in_r²SCAN_eV": -0.09, "reference_sites_in_r²SCAN": [{"share": 0.25, "neighbours": "2 Hf at 2.12 to 2.24 Å and 2 Zr at 2.15 to 2.26 Å", "Bader_charge_e": -1.34, "shift_from_the_mean_eV": 0.21}, {"is_this_atom's": true, "share": 0.25, "neighbours": "2 Hf at 2.13 to 2.25 Å and 2 Zr at 2.13 to 2.26 Å", "Bader_charge_e": -1.35, "shift_from_the_mean_eV": 0.23}, {"share": 0.25, "neighbours": "2 Hf at 2.04 to 2.13 Å and 1 Zr at 2.17 Å", "Bader_charge_e": -1.33, "shift_from_the_mean_eV": -0.22}, {"share": 0.25, "neighbours": "2 Zr at 2.04 to 2.16 Å and 1 Hf at 2.13 Å", "Bader_charge_e": -1.32, "shift_from_the_mean_eV": -0.22}]}, {"line": "Hf 4f", "atom": "Hf17", "which": "of the Hf at and around the defect, the one with the largest initial-state shift, which is on or near a site of its own, 3.7 Å from the nearest part of the defect", "neighbours_in_r²SCAN": "7 O at 2.01 to 2.30 Å", "Bader_charge_in_r²SCAN_e": 2.66, "against": "the line of Hf in the perfect crystal", "shift_eV": {"r²SCAN": -0.28, "HSE06": -0.29, "PBEsol": -0.26}, "agreement_between_methods": "The three methods agree on the sign. They span 0.03 eV, or 11% of their mean size.", "parts_in_r²SCAN_eV": {"initial_state": -0.3, "screening": 0.02}, "alignment_and_images_included_in_r²SCAN_eV": -0.09, "reference_sites_in_r²SCAN": [{"neighbours": "7 O at 2.04 to 2.25 Å", "Bader_charge_e": 2.67}]}], "structure_in_r²SCAN": {"shape": "One Ge lies on a 7-fold site of Hf, with 6 O at 1.86 to 2.20 Å.", "largest_force_eV_per_Å": 0.02, "triplet_above_the_closed_shell_at_this_structure_and_k_point_eV": 4.53, "nearest_and_most_shifted_atoms": {"columns": "atom, x, y and z (Å from the defect's middle), Bader charge (e), and initial-state shift (eV; Hf 4f, O 1s and Zr 3d) from its own site in the perfect crystal, or for one of the defect's own atoms from its reference", "rows": ["Ge1 0.000 0.000 0.000 +2.47 –", "O2 -1.006 1.345 -0.804 -1.32 +0.35", "O3 0.378 0.859 1.629 -1.32 +0.31", "O4 0.670 -1.285 -1.290 -1.31 +0.17", "O5 -1.366 -1.046 0.922 -1.31 +0.21", "O6 1.565 0.899 -0.772 -1.31 +0.17", "O7 1.179 -1.454 1.151 -1.32 -0.02", "O8 -1.958 -1.335 -1.564 -1.27 -0.61", "O9 -2.253 1.589 1.710 -1.31 +0.06", "Zr10 2.211 -0.124 2.427 +2.68 -0.03", "Zr11 2.126 -0.104 -2.619 +2.68 +0.04", "Zr12 -0.436 -2.441 2.336 +2.68 +0.02", "Hf13 2.493 -2.498 -0.092 +2.65 +0.03", "Zr14 -0.462 2.563 2.431 +2.68 +0.07", "O15 0.401 0.881 -3.443 -1.31 +0.02", "Hf16 2.500 2.596 -0.122 +2.67 -0.04", "Hf17 -2.804 -2.483 -0.153 +2.66 -0.30", "Zr18 -3.122 -0.129 -2.675 +2.67 -0.27", "O19 -4.468 -1.480 -1.363 -1.33 -0.18"]}, "primitive_cell_Å": ["0.0000 5.0511 0.0000", "-0.0077 0.0000 5.0781", "5.2654 0.0000 -0.0080"], "supercell_matrix": [[-2, 1, -1], [1, -2, -1], [-1, -2, 1]], "nearest_image_Å": 12.5}, "run_times": ["r²SCAN relaxation in VASP, with core levels and a triplet's single point (144 atoms): 981 s on 16 vCPUs (Intel Xeon).", "r²SCAN relaxation of the perfect cell in VASP, with core levels (144 atoms): 273 s on 16 vCPUs (Intel Xeon).", "r²SCAN single point in VASP, and its Bader charges in critic2, 2 runs (144 atoms): 282 to 375 s each on 16 vCPUs (AMD EPYC, Intel Xeon).", "r²SCAN single points without a core hole and with each, in VASP, from a semilocal warm-up, 3 runs (144 atoms): 497 to 1,162 s each on 16 vCPUs (AMD EPYC, Intel Xeon).", "HSE06 single point without a core hole, in VASP, from a semilocal warm-up, 2 runs (144 atoms): 1,061 to 1,472 s each on 16 vCPUs (AMD EPYC, Intel Xeon).", "HSE06 single point with a core hole, in VASP, from a semilocal warm-up, 8 runs (144 atoms): 1,164 to 1,802 s each on 16 vCPUs (AMD EPYC, Intel Xeon).", "PBEsol single points without a core hole and with each, in VASP, from a semilocal warm-up, 3 runs (144 atoms): 225 to 461 s each on 16 vCPUs (AMD EPYC).", "PBEsol single point without a core hole, in VASP, from a semilocal warm-up (144 atoms): 182 s on 16 vCPUs (AMD EPYC)."]}